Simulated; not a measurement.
{"formula": "Zr4GaSnN2", "space_group": "P-6m2", "property": "plasma frequency and Fermi velocity", "method": {"name": "r²SCAN", "program": "The DFT code and BoltzTraP2 26.3.1", "known_error": "In our tests on 28 metals, its plasma frequencies missed the measured ones by 13% in the median and were mostly too high, most of all in the magnets Fe and FeSn, at 1.7 and 2.6 times the measured."}, "notes": ["BoltzTraP2 interpolated the bands from 320 irreducible k-points. The sums over the Fermi surface are at 300 K, without spin–orbit coupling. The plasma frequency is Drude's, unscreened. All electrons are taken to have one mean free path λ, which isn't calculated. Correlations that make electrons heavier are left out."], "values": {"plasma_frequency_eV": 4.48, "rms_fermi_velocity_1e5_m_per_s": 5.51, "resistivity_times_mean_free_path_1e-16_ohm_m2": 14.4, "lowest_plasma_frequency_eV": 3.06, "highest_plasma_frequency_eV": 5.04, "resistivity_times_mean_free_path_along_best_axis_1e-16_ohm_m2": 12.1, "resistivity_times_mean_free_path_along_worst_axis_1e-16_ohm_m2": 23.3}, "structure": {"cell": {"a": 3.284, "c": 14.301}, "sites": [["Zr", "2g", 0, 0, 0.3319], ["Zr", "2h", "1/3", "2/3", 0.1553], ["Ga", "1a", 0, 0, 0], ["Sn", "1d", "1/3", "2/3", 0.5], ["N", "2i", "2/3", "1/3", 0.2418]], "relaxed_in": "r²SCAN", "starting_structure": "a calculated one from the Open Quantum Materials Database"}, "ground_state": {"method": "r²SCAN", "program": "dft", "energy_above_hull_meV_per_atom": 90, "magnetic_order": "none"}, "notes_on_the_results": {"notes": ["The plasma frequency is 5.04 eV in the ab plane and 3.06 along c, with a root mean square of 4.48. On their own k-mesh, these sums have 0.42 states per eV and atom at the Fermi level.", "The resistivity times λ is 12.1 × 10⁻¹⁶ Ω m² in the ab plane and 23.3 along c, with a harmonic mean of 14.4."]}, "run_times": {"this_property": ["r²SCAN single point with band energies, 2 runs (8 atoms, 432 k-points): 35 s (bands at 72 k-points) and 46 s (bands at 132 k-points) on 4 vCPUs (Intel Xeon).", "r²SCAN single point with band energies, 3 runs (8 atoms, 432 k-points, bands at 320 k-points): 14 to 29 s each on 16 vCPUs (Intel Xeon), summing to 70 s.", "BoltzTraP2, band interpolation and Boltzmann transport, 3 runs (8 atoms): from 7 s (7 bands, 132 irreducible k-points) to 10 s (8 bands, 320 irreducible k-points) on 4 vCPUs (AMD EPYC), summing to 27 s.", "Together these used 26 vCPU-minutes."]}}